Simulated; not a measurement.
{"fragment": "Al(N(CH3)2)", "formula": "AlC2H6N", "face": "RhAl(110)", "about": "Part of a network of reactions for the thermal atomic layer deposition of RhAl on itself. The slab was cut from the crystal at rev-vdW-DF2's lattice (a = 2.990 Å), and is 6.4 Å thick, with its lowest 50% of atoms held and Al and Rh outermost. In rev-vdW-DF2 it had the lowest surface energy of 8 endings of 5 low-index faces that aren't polar, each in its smallest cell, at chemical potentials midway between those of the film's equilibria with its two neighbouring solids. In rev-vdW-DF2's tests of this slab with Cl, CO and an adatom, a finer k-mesh than the energies' moved an energy of adsorption by up to 0.04 eV (2.3%), a wider cell (where the site was the same) by 0.009 eV (0.5%), and more held layers by 0.06 eV (3.7%), where the percentages are of those energies' mean size.", "method": "Plane-wave PAW DFT. rev-vdW-DF2 made the structures and vibrations, from starts that learned potentials proposed, and r²SCAN+rVV10, optB88-vdW and RPBE are single points on those structures. optB88-vdW is close kin to rev-vdW-DF2, so their agreement shows little, and RPBE has no dispersion, so it binds large fragments too weakly. A star marks what is adsorbed. Each fragment is alone in its cell on a clean face, where a film that grows is crowded and rough. Energies are electronic, with no zero-point energy unless they say so. The slab is Al32Rh32, with its lowest 32 atoms held, in a cell of 1.01 nm² by 25 Å, with a dipole correction. Its k-mesh is 2×2 shifted for structures and 3×3 for energies, which are extrapolated from a Gaussian smearing of 0.2 eV. Each energy had a search for lower electronic states. rev-vdW-DF2's also tested for a magnet, and the other methods have spin only where it found one. Free molecules and solids were relaxed in rev-vdW-DF2 too, in cells and meshes of their own, and each method has one cutoff for them and the slab. Atoms count as bonded within 1.22 times the sum of their covalent radii plus 0.1 Å, and hollows of different stacking aren't told apart. Wavenumbers are with the slab held still, so by the reduced mass the stretch of a bond to one of its atoms is too low, by up to about half where that atom is much the lighter.", "search": "The learned potential PET-MAD relaxed 112 starts, which were made by docking it at random sites. It then tried 64 changes to the lowest. Another learned potential relaxed 144 more starts. DFT relaxed 3 of the proposed structures.", "known_errors": ["Against 9 binding energies of H, O and small molecules on Ru, Rh and Ir, derived from measurements, the mean absolute error was 0.33 eV (29% of the mean size) in rev-vdW-DF2, 0.49 (43%) in r²SCAN+rVV10, 0.33 (29%) in optB88-vdW and 0.29 (25%) in RPBE. In rev-vdW-DF2, all of them were too strong. RPBE's error is mostly that of NH₃ and two alkanes, which it binds too weakly or not at all. In rev-vdW-DF2, 7 differences between them of over 0.2 eV (0.61 on average) were 25% off, and 100% had the right sign. So rev-vdW-DF2 missed our pass mark (0.2 eV and 25%, with differences under 50% off and 85% right in sign). Trends between faces are barely tested. No measured case had a halogen, a precursor or a large ligand, or was on Mo or a compound.", "In all 26 whole reactions that were checked against tabulated enthalpies (of metal halides, carbonyls and RuO₄), all four methods put the way from the gaseous precursor to the film too far uphill, by a mean 1.6 to 1.9 eV a molecule (47% to 57% of the mean size). Their spread doesn't show this error, and how it's shared among the steps is unknown.", "A random 75 early fragments were searched again, about three times as hard and from another seed. In rev-vdW-DF2 that found a state over 0.1 eV lower (3% of a mean formation energy) in 6 of them, by at most 0.8 eV. The larger ones among them had had about 50 to 65 starts on PET-MAD, where later ones have 112."], "formation_energy_eV": {"reaction": "Al(solid) + 2 CH4(g) + NH3(g) → Al(N(CH3)2)* + 2.5 H2(g)", "rev-vdW-DF2": -0.05, "r²SCAN+rVV10": 0.07, "optB88-vdW": -0.2, "RPBE": 0.76, "range": "0.96 eV, 356% of their mean size (0.27 eV without RPBE)", "signs": "differ"}, "in_rev-vdW-DF2": {"bonded": "Al to 2 Al and 2 Rh", "bonds_to_the_slab_Å": {"Al1–Rh(s)": [2.44, 2.44], "Al1–Al(s)": [2.88, 2.88]}, "own_bonds_Å": {"Al1–N6": 1.78, "C2–N6": 1.45, "N6–C7": 1.45}, "bader_charge_e": 1.04, "bader_charges_e": {"Al1": 1.8, "C2": 0.35, "N6": -1.43, "C7": 0.35}, "work_function_eV": {"clean": 5.05, "with_it": 4.56}, "d_band_centre_of_the_bonded_atoms_when_clean_eV": -1.61, "largest_move_of_a_slab_atom_Å": 0.09, "wavenumbers_cm-1": "32 41 50 131 140 171 200 238 246 283 376 656 975 1054 1073 1121 1155 1261 1397 1420 1421 1430 1448 1468 2870 2875 2904 2914 2983 2984", "structure_Å": "Al1 0.00 0.00 1.83; C2 0.70 0.99 4.41; H3 1.23 1.71 3.76; H4 1.45 0.51 5.07; H5 0.00 1.56 5.06; N6 -0.01 0.00 3.61; C7 -0.73 -0.98 4.41; H8 -0.04 -1.54 5.06; H9 -1.48 -0.49 5.05; H10 -1.25 -1.70 3.76; Al(s) -1.78 1.26 -0.05; Al(s) 1.78 -1.26 -0.05; Rh(s) -0.85 -1.20 -0.12; Rh(s) 0.85 1.20 -0.12"}, "run_times": ["a search for a fragment's poses with the learned potential PET-MAD (74 atoms): 496 s on 16 vCPUs (Intel Xeon).", "relaxations with a learned potential, and not DFT (74 atoms): 32 s on one shared H100.", "rev-vdW-DF2 relaxation of a slab, 4 runs (64 to 74 atoms): 21 to 326 s each on 16 vCPUs (AMD EPYC, Intel Xeon).", "rev-vdW-DF2 single point on a slab, with a search for lower electronic states, 3 runs (64 to 74 atoms): 12 to 260 s each on 16 vCPUs (AMD EPYC, Intel Xeon).", "r²SCAN+rVV10 single point on a slab, with a search for lower electronic states, 2 runs (64 to 74 atoms): 72 to 286 s each on 16 vCPUs (AMD EPYC, Intel Xeon).", "optB88-vdW single point on a slab, with a search for lower electronic states, 2 runs (64 to 74 atoms): 21 to 54 s each on 16 vCPUs (AMD EPYC, Intel Xeon).", "RPBE single point on a slab, with a search for lower electronic states, 2 runs (64 to 74 atoms): 18 to 84 s each on 16 vCPUs (AMD EPYC, Intel Xeon).", "rev-vdW-DF2 force constants of an adsorbate by finite differences in the DFT code, 2 runs (74 atoms): 314 to 335 s each on 16 vCPUs (AMD EPYC, Intel Xeon)."]}